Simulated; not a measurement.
{"formula": "LiHg2GaCl4", "space_group": "Fddd", "property": "orbital make-up of the electronic states", "method": {"name": "r²SCAN+rVV10, with Löwdin's projections of the states", "program": "our DFT code", "known_error": "In our tests on 61 crystals, our DFT code and VASP agreed within 0.05 eV on a centre and 1 point on a share nine times in ten, but another choice of orbitals often changes a share by 10 to 60% of itself, and typically moves a centre by 0.1 eV, or by 0.3 for an early metal's d and 0.7 for a metal's p."}, "notes": ["Our DFT code projects the states on free atoms' orbitals, made orthogonal by Löwdin's method, and our own script averages over energy, so counts and shares are approximate.", "A shell's centre is the mean energy of the middle 80% of its filled states, over all its element's atoms, and its marks are the means around their 10% and 90% points. Its count includes its share of the bonds, so a formally empty shell has one too.", "Energies are from the valence-band top, and states are counted down to −17 eV. A shell may have gaps between its marks, so its centre is a mean and needn't be a level. Weight in a distant band can pull a mark far out, and the centre too.", "The shares of the highest filled and the lowest empty state are means over any states that are degenerate with them. Those within 0.3 eV can differ, since a flatter band nearby can outweigh that state.", "These states are calculated without spin–orbit coupling, which would split Hg 5d.", "The remaining notes are on the crystal's structure and ground state.", "The gap of a halide in r²SCAN+rVV10 is typically 25 to 35% too narrow, by our tests."], "caution": "Some of these results are doubtful; see the notes after them.", "structure": {"origin_choice": 2, "cell": {"a": 6.221, "b": 11.563, "c": 25.459}, "sites": [["Li", "8a", 0.125, 0.125, 0.125], ["Hg", "16g", 0.125, 0.125, 0.286], ["Ga", "8b", 0.125, 0.125, 0.625], ["Cl", "32h", 0.0995, 0.2753, 0.8266]], "relaxed_in": "r²SCAN+rVV10", "starting_structure": "a calculated one from the Alexandria database"}, "values": {"filled_shells": {"Hg 5d": {"electrons_per_atom": 10.0, "centre_eV": -4.36, "lower_mark_eV": -4.6, "upper_mark_eV": -4.1}, "Ga 4s": {"electrons_per_atom": 0.9, "centre_eV": -9.31, "lower_mark_eV": -16.4, "upper_mark_eV": -6.9}, "Ga 4p": {"electrons_per_atom": 1.6, "centre_eV": null, "lower_mark_eV": null, "upper_mark_eV": -3.8}, "Cl 3p": {"electrons_per_atom": 5.5, "centre_eV": -3.37, "lower_mark_eV": -5.3, "upper_mark_eV": -2.4}}, "shares_within_0.3_eV_of_the_valence_band_top_percent": {"Cl 3p": 8, "Ga 4p": 1, "the rest": 90}, "shares_within_0.3_eV_of_the_conduction_band_bottom_percent": {"Ga 4s": 29, "Cl 3p": 24, "Ga 4p": 2, "the rest": 45}, "shares_of_the_highest_filled_state_percent": {"Cl 3p": 8, "Ga 4p": 1, "the rest": 90}, "shares_of_the_lowest_empty_state_percent": {"Ga 4s": 29, "Cl 3p": 24, "Ga 4p": 3, "the rest": 45}}, "ground_state": {"method": "r²SCAN+rVV10", "program": "our DFT code", "energy_above_hull_meV_per_atom": 125, "magnetic_order": "none"}, "notes_on_the_results": {"notes": ["Part of Ga 4p lies far down, among the s bands, which pull its lower mark down to −16.4 eV, and can pull its centre too, which comes out at −8.44 eV, so neither is given as a value.", "The rest of the states lies in shells that aren't named, such as most elements' outer s, or in no orbital, as between the atoms. At the valence-band top and conduction-band bottom it is so large that the named shells are a poor description. Most metals' empty p shells aren't projected on, so their neighbours' counts and shares take in part of that weight.", "The remaining notes are on the crystal's structure and ground state.", "The crystal's relaxation moved far from the starting structure.", "The crystal's strongest bonds, judged by their lengths, formed chains before its relaxation, and now form a three-dimensional network."]}, "run_times": {"this_property": ["Our DFT code, r²SCAN+rVV10 single point with density of states (16 atoms, 5×5×5 k-mesh, 11×11×11 k-mesh for the density of states): 88 s on 16 vCPUs (Intel Xeon)."]}}